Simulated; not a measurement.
{"formula": "TmAu3", "space_group": "Pmmn", "property": "relaxed structure and ground state", "method": {"name": "PBEsol", "program": "our DFT code", "in_general": "The crystal is relaxed with density functional theory in our DFT code, a plane-wave PAW code, using PBEsol, a GGA functional, with spin. DFT starts from a learned potential's guess (PET-MAD or PET-OMat) where that lies near the starting structure, and from the starting structure too where the guess goes far. A few collinear magnetic orders are tried wherever a moment survives, and the relaxation keeps the starting symmetry unless such an order lowers it. All this is at 0 K, for perfectly ordered crystals, without zero-point energy, spin–orbit coupling, a Hubbard U or long-range dispersion forces.", "caveats": ["Holding 4f in the core can leave false steps in formation energy against La and Lu, which keep it in the valence. We haven't measured them in PBEsol. A frozen 4f shell overstates the lanthanides' contraction. In our r²SCAN tests against measured cells, insulators' volumes were typically 2% too large with Pr or Nd and 1 to 2% too small with Dy to Tm, against 0.5% too large with Y, La or Lu.", "Our PAW files hold the 4f electrons of Tm in the core, as those of a trivalent ion, so its 4f moments and levels are left out unless a method treats that shell by name."]}, "notes": ["Tm is calculated as trivalent, with its 4f electrons held in the core, so their moment and levels are left out. Its PAW file is pslibrary's, regenerated by Quantum ESPRESSO 7.5's atomic code with an added f projector that was set by agreement with VASP.", "Holding 4f in the core can leave false steps in formation energy against La and Lu, which keep it in the valence. We haven't measured them in PBEsol. A frozen 4f shell overstates the lanthanides' contraction. In our r²SCAN tests against measured cells, insulators' volumes were typically 2% too large with Pr or Nd and 1 to 2% too small with Dy to Tm, against 0.5% too large with Y, La or Lu."], "structure": {"origin_choice": 2, "cell": {"a": 4.927, "b": 5.961, "c": 5.062}, "sites": [["Tm", "2a", 0.25, 0.25, 0.1557], ["Au", "2b", 0.25, 0.75, 0.1649], ["Au", "4e", 0.25, 0.5048, 0.6617]], "relaxed_in": "PBEsol", "starting_structure": "a calculated one from the Materials Project", "before_relaxation": {"space_group": "Pmmn", "origin_choice": 2, "cell": {"a": 4.958, "b": 6.078, "c": 5.097}, "sites": [["Tm", "2a", 0.25, 0.25, 0.1543], ["Au", "2b", 0.25, 0.75, 0.1644], ["Au", "4e", 0.25, 0.5051, 0.6612]]}}, "values": {"volume_Å3_per_atom": 18.58, "density_g_per_cm3": 16.97, "formation_energy_eV_per_atom": -0.754, "band_gap_eV": 0.0, "magnetic_order_without_4f_moments": "none"}, "notes_on_the_results": {"notes": ["Relaxed TmAu₃: space group Pmmn, 8 atoms in the primitive cell, 18.58 Å³ per atom, 16.97 g/cm³", "Neighbours: Tm has 12 Au at 2.93 to 3.01 Å [anticuboctahedron]. Au1 has 8 Au (2 at 2.91, 2 at 2.94 and 4 at 3.02 Å) and 4 Tm (2 at 2.95 and 2 at 2.98 Å) [anticuboctahedron]. Au2 has 8 Au at 2.91 to 3.04 Å and 4 Tm (1 at 2.93, 1 at 2.98 and 2 at 3.01 Å) [anticuboctahedron].", "Formation energy: −0.754 eV per atom, from hcp Tm (space group P6_3/mmc) and fcc Au (space group Fm-3m).", "Magnetism: no moments. No lower state came from starting with parallel spins. Tm's 4f moment is left out, since its 4f electrons are held in the core.", "Band gap (PBEsol): none, so it is a metal. The density of states at the Fermi level, averaged over about 0.1 eV, is 0.33 per eV per atom."]}, "run_times": {"this_calculation": ["The learned potential PET-OMat, first guess at the structure, which DFT may not use (8 atoms): 9 s on 4 vCPUs (AMD EPYC).", "Our DFT code, PBEsol single point, 5 runs (8 atoms): from 4 s (200 k-points, light settings) to 12 s (200 k-points, spin-polarised, light settings) on 4 vCPUs (AMD EPYC), summing to 42 s.", "Our DFT code, PBEsol relaxation (8 atoms, 240 k-points, 8 steps): 44 s on 4 vCPUs (AMD EPYC).", "Our DFT code, PBEsol relaxation (8 atoms, 588 k-points, 4 steps): 21 s on 16 vCPUs (Intel Xeon).", "Our DFT code, PBEsol single point with band energies (8 atoms, 300 k-points, bands at 270 k-points): 20 s on 4 vCPUs (AMD EPYC).", "Together these used 13 vCPU-minutes."]}}